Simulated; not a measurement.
{"formula": "Cs3NdSm2Te6", "space_group": "C2/m", "property": "refractive index and optical absorption", "method": {"name": "r²SCAN+rVV10 by independent particles, moved to HSE06's gap, without excitons, local fields, phonons or spin–orbit coupling", "program": "our DFT code", "known_error": "We have no test with 4f electrons held in the core, and in our tests on 54 other crystals with direct gaps over 1.2 eV, it missed the refractive index measured below the gap by 3% on average."}, "notes": ["If p, d or f levels of Te form a band edge, spin–orbit coupling mixes them, which can brighten a weak or forbidden transition, though not one that parity forbids. The 4f electrons of Nd and Sm are held in the core, so every transition from or to them is missing, and the real crystal can absorb light below these onsets.", "The onsets share the error of HSE06's gap. In our tests on six semiconductors with 4f electrons in the core, HSE06's gap was narrower than the measured one, mostly an edge of absorption, by 0.35 eV on average and by up to 0.6.", "Coordinates of k are in the reciprocal axes of the conventional cell.", "The remaining notes are on the crystal's structure and ground state.", "Nd and Sm are calculated as trivalent, with their 4f electrons held in the core, so those moments and levels are left out. Their PAW files are pslibrary's, regenerated with an added f projector that was set by agreement with VASP.", "Sm's empty 4f level may really lie below the conduction band, and narrow the gap.", "The gap in r²SCAN+rVV10 is typically 20 to 30% too narrow, by our tests.", "With spin–orbit coupling a gap in r²SCAN+rVV10 is usually too narrow, so it needn't be nearer the real one than the gap without.", "The ground state's values with spin–orbit coupling are our DFT code's without it, plus the changes that VASP finds in r²SCAN, since our DFT code can't add it with our PAW files that hold 4f electrons in the core."], "caution": "Some of these results are doubtful; see the notes after them.", "structure": {"cell": {"a": 7.946, "b": 13.763, "c": 9.262, "beta": 106.62}, "sites": [["Cs", "2a", 0, 0, 0], ["Cs", "4g", 0, 0.3344, 0], ["Nd", "2d", 0, 0.5, 0.5], ["Sm", "4h", 0, 0.1668, 0.5], ["Te", "4i", 0.2287, 0, 0.6953], ["Te", "8j", 0.2335, 0.3318, 0.6958]], "relaxed_in": "r²SCAN+rVV10", "starting_structure": "a calculated one from the Alexandria database"}, "values": {"refractive_index_at_long_wavelengths": 2.48, "electronic_permittivity": 6.15, "refractive_index_at_589_nm": 2.81, "refractive_index_at_589_nm_by_polarisation": {"perpendicular to the ab plane": 2.64, "along b": 2.89, "along a": 2.89}, "birefringence_at_long_wavelengths": 0.129, "birefringence_at_589_nm": 0.253, "abbe_number": null, "onset_of_direct_absorption_at_1_per_μm_eV": 2.63, "onset_above_band_gap_eV": 0.76, "onset_of_direct_absorption_at_10_per_μm_eV": 2.73, "direct_absorption_at_589_nm_per_μm": 0, "efficiency_of_an_ideal_solar_cell_0.5_μm_thick_by_direct_absorption_percent": 6.8}, "ground_state": {"method": "r²SCAN+rVV10", "program": "our DFT code", "energy_above_hull_meV_per_atom": 0, "magnetic_order_without_4f_moments": "none"}, "notes_on_the_results": {"notes": ["Every transition is moved up by 0.42 eV, which makes the least direct gap 2.44 eV, as in HSE06. The band gap in HSE06 is 1.87 eV, and without phonons nothing is absorbed between the two.", "The transition across r²SCAN+rVV10's least direct gap, at a point near k = (0.51, 0.3, −0.45), is forbidden or nearly so: its Kane energy 2|p|²/m is under 0.01 eV. The first transition at that point whose mean Kane energy is 1 eV or more lies 0.27 eV higher.", "The polarisations' onsets lie close together: their spread, from where one reaches 1 per μm to where all do, is 0.06 eV.", "Up to 9 eV, the mean ε₂, smoothed by 0.1 eV, has peaks of 10 at 3.1 eV and 9.1 at 5.1 eV.", "The mean index rises by 0.4943 from 656 to 486 nm, for an Abbe number of 3.7, which doesn't count, since the crystal absorbs at or near those wavelengths.", "Sunlight (AM1.5G) offers 17.7 mA/cm² above the band gap of 1.87 eV, of which a film 500 nm thick on a mirror, with no reflection at its front, absorbs 4.8 by direct transitions. With only the radiative loss of a perfect absorber with that gap, a film's efficiency would be 6.8%. With so indirect a gap a real film also absorbs with a phonon's help, as silicon does, and could be far more efficient.", "Spin–orbit coupling, which is left out, narrows the least direct gap by an estimated 0.13 eV, and may move the onsets by as much.", "The remaining notes are on the crystal's structure and ground state.", "The ground state's band edges weren't searched for again with spin–orbit coupling, so its gap with that may be too wide."]}, "run_times": {"this_property": ["Our DFT code, HSE06 single point with band energies (12 atoms, 36 k-points, bands at 6 k-points): 3.3 min on 32 vCPUs (Intel Xeon).", "Our DFT code, r²SCAN+rVV10 single point with independent-particle optics (12 atoms, 36 k-points, 174 bands, k·p interpolation between the k-points): 6.7 min on 4 vCPUs (Intel Xeon).", "Our DFT code, r²SCAN+rVV10 single point with independent-particle optics (12 atoms, 36 k-points, 1 k-point for the optics, 42 empty bands): 92 s on 4 vCPUs (Intel Xeon).", "Together these used 2.3 vCPU-hours."]}}